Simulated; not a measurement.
{"material": "HfW₂ on 3C-SiC(110)", "family": "contacts to silicon carbide", "design": {"semiconductor": "3C-SiC", "face": "(110)", "contact": "HfW2"}, "name": "HfW₂ on 3C-SiC(110)", "semiconductor": "3C-SiC", "semiconductor_face": "(110)", "contact": "HfW2", "contact_structure": "relaxed from COD 1538989", "contact_space_group": "Fd-3m", "spin": "none, so any magnetic order is left out", "terminating_element": null, "segregated_element": null, "method": "Periodic cells of alternating semiconductor and contact, each with two interfaces and its own orientation of the contact, which takes the strain. The learned potential PET-MAD chose each cell's endings and arrangement. Our DFT code then relaxed all but the semiconductor's middle in r²SCAN (PAW, 480 eV). A barrier joins r²SCAN's Fermi level to the bulk's HSE06 band edges through the electrostatic potential in that middle, with spin–orbit coupling in the valence edge. It and the interface energy are means of the cell's two interfaces. The interface energy is against the bulk semiconductor and the strained contact, whose strain energy is the learned potential's, at the chemical potentials given, which are in the middle of any range that is left free, and against the pure element for any added atoms. That with no reservoir has each cell at the potentials that favour it least, of those that the two crystals allow. A relaxation has settled once its forces are under 0.12 eV/Å and the next step promises under 0.03 eV, or once they are under 0.35 eV/Å and two steps have gained under 0.03 eV.", "check_against_measurements": {"summary": "This method failed its comparison with measurements on such contacts. Against 8 published barriers of cleanly laid or reacted contacts on bare 6H-SiC, it was 0.39 eV off (root mean square), and 0.18 eV too high on average. Seven more, on oxygen-covered 3C-SiC, were 0.71 eV too low. Over all 15, the difference between two contacts was 0.51 eV off, which is worse than the 0.41 eV of predicting none, and had the right sign in only 12 of 23 pairs that differ by 0.2 eV or more. Most compounds, and interface energies, are unchecked. The calculated gaps are 0.11 to 0.14 eV under the measured ones in Hara's thesis (Kyoto University). So these values are this method's, and aren't known to be a real contact's.", "properties": {}}, "notes": ["with one cell, the barrier is that of the arrangement found, and another search could give a different one", "every interface is clean and at 0 K; the search lets the outer 3 to 4 Å of each crystal mix, which for a reactive metal can take up most or all of the contact, as that may be only 11 Å thick", "the search is short and can miss the lowest arrangement, and the barriers have no image lowering or band bending", "the k-mesh is shifted to leave out the zone's centre, so states at a band's very edge aren't sampled; a negative barrier means that the Fermi level lies in the band, and its size is rough", "VASP supplied the band edges' small steps from the k-mesh to the true extrema, and the spin–orbit shift"], "electron_barrier_eV": 0.71, "hole_barrier_eV": 1.51, "hse06_band_gap_eV": 2.22, "interface_energy_J_per_m2": 1.82, "interface_energy_with_no_reservoir_J_per_m2": 1.97, "values_are": "means over the cells", "cells_without_a_result": 0, "barrier_standard_error_eV": 0.27, "barrier_standard_error_is": "from the 0.27 eV by which such a contact's cells usually scatter", "chemical_potentials_against_the_elements_eV": {"Si": -0.36, "C": -0.36, "Hf": -0.25, "W": -0.12}, "cells": [{"contact_face": "(110)", "contact_strains_percent": [-0.6, -0.6], "area_angstrom2": 40.2, "formula": "C38Hf12Si37W21", "electron_barrier_eV": 0.71, "hole_barrier_eV": 1.51, "interface_energy_J_per_m2": 1.82, "rough_electron_barriers_at_the_semiconductors_upper_and_lower_faces_from_the_field_in_its_middle_eV": [0.81, 0.61], "k_mesh": [6, 4, 1], "largest_force_eV_per_angstrom": 0.118, "relaxation_settled": true, "thickest_mixed_layer_angstrom": 0.4, "contact_atoms": 33, "contact_atoms_over_3.6_angstrom_from_the_semiconductors": 20, "structure_from_the_learned_potential": {"lattice_angstrom": [[3.079, 4.354, 0.0], [-6.157, 4.354, 0.0], [1.452, -2.678, 34.375]], "species": ["Hf", "Hf", "W", "W", "W", "W", "W", "Hf", "Hf", "W", "C", "Si", "C", "Si", "C", "Si", "Si", "C", "Si", "Si", "C", "C", "Si", "C", "Si", "C", "Si", "C", "Si", "C", "Si", "C", "Si", "C", "Si", "C", "Si", "C", "Si", "C", "Si", "C", "Si", "C", "Si", "C", "Si", "C", "Si", "C", "Si", "C", "Si", "C", "Si", "C", "Si", "C", "Si", "C", "Si", "C", "Si", "C", "Si", "C", "Si", "C", "Si", "C", "C", "C", "Si", "Si", "Si", "C", "C", "Si", "C", "Si", "Si", "C", "C", "C", "W", "Hf", "Hf", "Si", "W", "W", "W", "Hf", "Hf", "W", "W", "W", "Hf", "W", "Hf", "W", "W", "W", "Hf", "W", "Hf", "W", "W", "W"], "cartesian_positions_angstrom": [[0.037, 4.644, -12.964], [-3.022, 3.557, -12.948], [-3.03, 8.444, -12.92], [-4.574, 6.272, -12.893], [-0.703, 1.946, -11.606], [-2.286, 6.247, -11.588], [0.058, 6.303, -10.414], [1.545, 3.693, -10.381], [-4.58, 4.534, -10.294], [-1.452, 4.149, -10.175], [-3.062, 3.299, -8.575], [-1.627, 6.492, -8.541], [-3.084, 7.687, -8.509], [-1.453, 2.092, -8.473], [-0.014, 3.288, -8.465], [1.537, 2.184, -8.358], [-3.066, 4.32, -6.97], [-1.556, 5.448, -6.945], [-0.012, 4.366, -6.95], [3.077, 4.34, -6.936], [1.543, 5.426, -6.911], [-4.607, 5.41, -6.88], [-1.546, 6.53, -5.391], [-3.078, 3.258, -5.409], [-4.617, 6.539, -5.366], [-3.079, 7.619, -5.39], [-1.535, 2.18, -5.382], [-0.001, 3.274, -5.396], [-3.079, 4.354, -3.848], [-1.539, 5.442, -3.848], [-6.157, 4.354, -3.848], [-4.618, 5.442, -3.848], [0.0, 4.354, -3.848], [-1.539, 1.088, -3.848], [-1.539, 6.531, -2.309], [-3.079, 3.265, -2.309], [-4.618, 6.531, -2.309], [-3.079, 7.619, -2.309], [-1.539, 2.177, -2.309], [0.0, 3.265, -2.309], [-3.079, 4.354, -0.77], [-1.539, 5.442, -0.77], [-6.157, 4.354, -0.77], [-4.618, 5.442, -0.77], [0.0, 4.354, -0.77], [-1.539, 1.088, -0.77], [-1.539, 6.531, 0.77], [-3.079, 3.265, 0.77], [-4.618, 6.531, 0.77], [-3.079, 7.619, 0.77], [-1.539, 2.177, 0.77], [0.0, 3.265, 0.77], [-3.079, 4.354, 2.309], [-1.539, 5.442, 2.309], [-6.157, 4.354, 2.309], [-4.618, 5.442, 2.309], [0.0, 4.354, 2.309], [-1.539, 1.088, 2.309], [-1.539, 6.531, 3.848], [-3.079, 3.265, 3.848], [-4.618, 6.531, 3.848], [-3.079, 7.619, 3.848], [-1.539, 2.177, 3.848], [0.0, 3.265, 3.848], [-3.072, 4.357, 5.399], [-1.534, 5.446, 5.384], [-6.163, 4.358, 5.386], [-4.616, 5.439, 5.384], [0.0, 4.351, 5.388], [-1.545, 1.094, 5.392], [-3.082, 7.604, 6.906], [-0.005, 3.238, 6.913], [-1.543, 6.548, 6.925], [1.537, 2.169, 6.939], [-1.534, 2.153, 6.98], [-3.069, 3.26, 6.973], [-1.531, 5.461, 8.4], [-0.014, 4.373, 8.402], [1.551, 5.386, 8.441], [-3.102, 4.467, 8.428], [-6.131, 4.34, 8.433], [-4.648, 5.454, 8.446], [-3.049, 7.773, 10.058], [-0.066, 3.661, 10.116], [-1.584, 5.77, 10.485], [-4.637, 6.317, 10.534], [1.48, 5.238, 10.661], [-3.115, 3.549, 10.868], [-2.349, 7.925, 11.954], [-0.811, 3.609, 11.966], [-0.03, 1.42, 13.299], [-3.121, 5.239, 13.301], [-0.041, 6.3, 13.328], [1.503, 3.597, 13.387], [-0.815, 3.596, 14.696], [-2.34, 7.945, 14.688], [-4.656, 6.312, 16.032], [-3.119, 3.595, 16.022], [1.499, 5.232, 16.037], [-1.581, 5.771, 16.031], [-2.348, 7.947, 17.38], [-0.812, 3.596, 17.383], [-0.043, 6.317, 18.736], [1.498, 3.596, 18.732], [-3.12, 5.225, 18.733], [-0.043, 1.419, 18.733], [-0.815, 3.597, 20.085], [-2.348, 7.947, 20.081]]}, "structure_relaxed_in_r2scan": {"lattice_angstrom": [[3.079, 4.354, 0.0], [-6.157, 4.354, 0.0], [1.456, -2.687, 34.376]], "species": ["Hf", "Hf", "W", "W", "W", "W", "W", "Hf", "Hf", "W", "C", "Si", "C", "Si", "C", "Si", "Si", "C", "Si", "Si", "C", "C", "Si", "C", "Si", "C", "Si", "C", "Si", "C", "Si", "C", "Si", "C", "Si", "C", "Si", "C", "Si", "C", "Si", "C", "Si", "C", "Si", "C", "Si", "C", "Si", "C", "Si", "C", "Si", "C", "Si", "C", "Si", "C", "Si", "C", "Si", "C", "Si", "C", "Si", "C", "Si", "C", "Si", "C", "C", "C", "Si", "Si", "Si", "C", "C", "Si", "C", "Si", "Si", "C", "C", "C", "W", "Hf", "Hf", "Si", "W", "W", "W", "Hf", "Hf", "W", "W", "W", "Hf", "W", "Hf", "W", "W", "W", "Hf", "W", "Hf", "W", "W", "W"], "cartesian_positions_angstrom": [[0.016, 4.668, -12.956], [-3.022, 3.548, -12.94], [-3.043, 8.473, -12.925], [-4.579, 6.301, -12.911], [-0.715, 1.971, -11.583], [-2.268, 6.27, -11.604], [0.054, 6.338, -10.407], [1.575, 3.697, -10.366], [-4.539, 4.546, -10.312], [-1.43, 4.154, -10.191], [-3.047, 3.346, -8.617], [-1.625, 6.477, -8.544], [-3.076, 7.676, -8.517], [-1.453, 2.099, -8.46], [-0.011, 3.278, -8.474], [1.528, 2.135, -8.371], [-3.067, 4.334, -6.97], [-1.548, 5.452, -6.94], [-0.014, 4.358, -6.954], [3.08, 4.334, -6.94], [1.538, 5.42, -6.916], [-4.611, 5.408, -6.865], [-1.546, 6.532, -5.391], [-3.076, 3.259, -5.41], [-4.618, 6.536, -5.364], [-3.082, 7.617, -5.386], [-1.537, 2.177, -5.386], [-0.003, 3.27, -5.396], [-3.079, 4.354, -3.848], [-1.539, 5.442, -3.848], [-6.157, 4.354, -3.848], [-4.618, 5.442, -3.848], [0.0, 4.354, -3.848], [-1.539, 1.088, -3.848], [-1.539, 6.531, -2.309], [-3.079, 3.265, -2.309], [-4.618, 6.531, -2.309], [-3.079, 7.619, -2.309], [-1.539, 2.177, -2.309], [0.0, 3.265, -2.309], [-3.079, 4.354, -0.77], [-1.539, 5.442, -0.77], [-6.157, 4.354, -0.77], [-4.618, 5.442, -0.77], [0.0, 4.354, -0.77], [-1.539, 1.088, -0.77], [-1.539, 6.531, 0.77], [-3.079, 3.265, 0.77], [-4.618, 6.531, 0.77], [-3.079, 7.619, 0.77], [-1.539, 2.177, 0.77], [0.0, 3.265, 0.77], [-3.079, 4.354, 2.309], [-1.539, 5.442, 2.309], [-6.157, 4.354, 2.309], [-4.618, 5.442, 2.309], [0.0, 4.354, 2.309], [-1.539, 1.088, 2.309], [-1.539, 6.531, 3.848], [-3.079, 3.265, 3.848], [-4.618, 6.531, 3.848], [-3.079, 7.619, 3.848], [-1.539, 2.177, 3.848], [0.0, 3.265, 3.848], [-3.073, 4.356, 5.398], [-1.532, 5.442, 5.383], [-6.162, 4.356, 5.381], [-4.616, 5.436, 5.385], [0.004, 4.353, 5.383], [-1.542, 1.095, 5.391], [-3.079, 7.595, 6.899], [0.003, 3.242, 6.916], [-1.543, 6.544, 6.913], [1.538, 2.168, 6.932], [-1.528, 2.158, 6.968], [-3.07, 3.252, 6.972], [-1.537, 5.446, 8.394], [-0.005, 4.388, 8.386], [1.569, 5.396, 8.437], [-3.106, 4.446, 8.447], [-6.128, 4.335, 8.408], [-4.647, 5.446, 8.447], [-3.029, 7.748, 10.048], [-0.077, 3.699, 10.121], [-1.604, 5.833, 10.46], [-4.637, 6.36, 10.52], [1.476, 5.255, 10.658], [-3.116, 3.595, 10.903], [-2.372, 7.978, 11.967], [-0.797, 3.641, 11.973], [-0.042, 1.44, 13.337], [-3.12, 5.251, 13.299], [-0.053, 6.322, 13.333], [1.501, 3.605, 13.384], [-0.84, 3.619, 14.677], [-2.327, 7.947, 14.676], [-4.664, 6.328, 16.037], [-3.126, 3.604, 16.033], [1.489, 5.234, 16.044], [-1.583, 5.78, 16.03], [-2.349, 7.954, 17.39], [-0.825, 3.608, 17.395], [-0.045, 6.319, 18.74], [1.492, 3.597, 18.728], [-3.131, 5.233, 18.737], [-0.048, 1.425, 18.732], [-0.825, 3.606, 20.079], [-2.348, 7.957, 20.079]]}}], "notes_on_the_results": {"notes": ["the search could add or remove atoms at the chemical potentials given, as if from a reservoir, and the interface energy includes what that gained; had the two crystals been their only source, with pure elements left over, the same cells would give 1.97 J/m², or less if those elements reacted in turn"]}, "run_times": ["structure search with the learned potential PET-MAD (108 atoms): 405 s on 16 vCPUs (AMD EPYC).", "r²SCAN relaxation in our DFT code (108 atoms): 85 s on 16 vCPUs (AMD EPYC).", "r²SCAN single point in our DFT code (108 atoms): 296 s on 16 vCPUs (AMD EPYC)."]}